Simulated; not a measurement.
{"step": "CH2* → CH* + H*", "face": "Al₃Ta(110)", "about": "Part of a network of reactions for the thermal atomic layer deposition of Al3Ta on itself. The slab was cut from the crystal at rev-vdW-DF2's lattice (a = 3.846, c = 8.550 Å), and is 8.1 Å thick, with its lowest 57% of atoms held and Al outermost. In rev-vdW-DF2 it had the lowest surface energy of 23 endings of 9 low-index faces that aren't polar, each in its smallest cell, at chemical potentials midway between those of the film's equilibria with its two neighbouring solids. In rev-vdW-DF2's tests of this slab with Cl, CO and an adatom, a finer k-mesh than the energies' moved an energy of adsorption by up to 0.01 eV (0.7%), a wider cell (where the site was the same) by 0.01 eV (0.6%), and more held layers by 0.04 eV (2.3%), where the percentages are of those energies' mean size.", "method": "Plane-wave PAW DFT in our DFT code. rev-vdW-DF2 made the structures and vibrations, from starts that learned potentials proposed, and r²SCAN+rVV10, optB88-vdW and RPBE are single points on those structures. optB88-vdW is close kin to rev-vdW-DF2, so their agreement shows little, and RPBE has no dispersion, so it binds large fragments too weakly. A star marks what is adsorbed. Each fragment is alone in its cell on a clean face, where a film that grows is crowded and rough. Energies are electronic, with no zero-point energy unless they say so. The slab is Al66Ta18, with its lowest 48 atoms held, in a cell of 1.40 nm² by 22.5 Å, with a dipole correction. Its k-mesh is 2×2 shifted for structures and 3×3 for energies, which are extrapolated from a Gaussian smearing of 0.2 eV. Each energy had a search for lower electronic states. rev-vdW-DF2's also tested for a magnet, and the other methods have spin only where it found one. Wavenumbers are with the slab held still, so by the reduced mass the stretch of a bond to one of its atoms is too low, by up to about half where that atom is much the lighter. Reactants and products are each at their lowest found, and apart, from runs that aren't among those timed here. Atoms count as bonded within 1.22 times the sum of their covalent radii plus 0.1 Å, and hollows of different stacking aren't told apart.", "search": "The learned potential PET-MAD began 18 scans and 40 guesses with the bonds half made, and refined the lowest, which it also tried at 24 other places. Another learned potential climbed from 32 copies of the lowest tops. DFT tried 1 of the lowest paths, and a lower one may exist. Moves between sites and conformers are taken to be faster than the step. One calculator jumped between all these structures, which is the likely cause of any warning on its trajectory's energy.", "known_errors": ["Against 15 barriers of small molecules on Ru, Rh, Ir and NiAl, derived from measurements (three are those of functionals that match molecular beams, one of them RPBE), the mean absolute error was 0.41 eV (46% of the mean size) in rev-vdW-DF2, 0.50 (55%) in r²SCAN+rVV10, 0.35 (39%) in optB88-vdW and 0.16 (18%) in RPBE. On average rev-vdW-DF2 put the 7 from the gas 0.56 eV (77%) too low, the 5 splittings on the surface 0.29 eV (31%) too low and the 3 recombinations 0.28 eV (22%) too high. In rev-vdW-DF2, 29 differences between them of over 0.2 eV (0.87 on average) were 58% off, and 86% had the right sign. So rev-vdW-DF2 missed our pass mark (0.2 eV and 25%, with differences under 50% off and 85% right in sign). RPBE met it. Trends between faces are barely tested. No measured case had a halogen, a precursor or a large ligand, or was on Mo or a silicide.", "A random 162 steps were searched again on PET-MAD alone, about three times as hard and from another seed. In rev-vdW-DF2 its top was over 0.1 eV lower (about 14% of a typical barrier) in 24, and that much higher in 11. Only 10 of the lower ones were converged saddles that lead to the products, and those were at most 0.5 eV lower.", "As a test of the program alone, VASP made r²SCAN+rVV10 single points on the same structures for 1099 steps of smaller fragments without spin. Its barriers differed from our DFT code's by a mean 0.004 eV (0.6% of their mean size), and by at most 0.03."], "outcome": "The top is a saddle that was converged on DFT's forces, with a negative curvature along its mode. DFT relaxations from its two sides gave the structures before and after it. Those could stop at 0.05 eV/Å, so either may be a shelf and no true minimum.", "top_above_the_reactants_eV": {"rev-vdW-DF2": 0.91, "r²SCAN+rVV10": 0.93, "optB88-vdW": 0.97, "RPBE": 1.09, "range": "0.18 eV, 18% of their mean size (0.06 eV without RPBE)"}, "reaction_energy_eV": {"rev-vdW-DF2": 0.64, "r²SCAN+rVV10": 0.69, "optB88-vdW": 0.64, "RPBE": 0.8, "range": "0.16 eV, 23% of their mean size (0.05 eV without RPBE)", "signs": "agree"}, "rates": {"about": "By transition-state theory, at kT/h over the highest in free energy of the top and the two sides, with no tunnelling, diffusion or count of equivalent paths. Where two fragments meet, a constant is per site, and is to be multiplied by both coverages. The adsorbate's atoms vibrate harmonically on a rigid slab, with imaginary modes and those under 50 cm⁻¹ raised to that, which understates the entropy of what is loosely bound.", "°C": [200, 300, 400], "forward": {"rev-vdW-DF2_zero_point_change_to_the_top_eV": -0.16, "rev-vdW-DF2_prefactor_over_the_top_at_300_°C_per_s": "1.1e+13", "log10_rate_constant_per_s": {"rev-vdW-DF2": [4.9, 6.4, 7.4], "r²SCAN+rVV10": [4.8, 6.3, 7.4], "optB88-vdW": [4.3, 5.9, 7.0], "RPBE": [3.0, 4.8, 6.1], "range": [1.9, 1.6, 1.3], "range_without_RPBE": [0.6, 0.5, 0.4]}}, "backward": {"rev-vdW-DF2_zero_point_change_to_the_top_eV": -0.03, "rev-vdW-DF2_prefactor_over_the_top_at_300_°C_per_s": "1.6e+13", "log10_rate_constant_per_s": {"rev-vdW-DF2": [10.5, 11.0, 11.4], "r²SCAN+rVV10": [10.9, 11.4, 11.7], "optB88-vdW": [9.8, 10.5, 10.9], "RPBE": [10.3, 10.8, 11.2], "range": [1.1, 0.9, 0.8], "range_without_RPBE": [1.1, 0.9, 0.8]}}}, "in_rev-vdW-DF2": {"apart": {"CH2*": "C to 2 Al", "CH*": "C to 2 Al and 1 Ta", "H*": "H to 2 Al"}, "along_the_path": {"before": {"eV_against_the_top_on_the_structures_mesh": -0.89, "parting_C1–H2_Å": 1.1, "bonded": "C to 2 Al"}, "top": {"eV_against_the_top_on_the_structures_mesh": 0.0, "parting_C1–H2_Å": 1.81, "bonded": "C to 2 Al and 1 Ta; H to 1 Ta"}, "after": {"eV_against_the_top_on_the_structures_mesh": -0.16, "parting_C1–H2_Å": 2.42, "bonded": "C to 2 Al and 1 Ta; H to 2 Al and 1 Ta"}}, "at_the_top": {"bonds_to_the_slab_Å": {"C1–Al(s)": [1.93, 1.93], "C1–Ta(s)": [2.45], "H2–Ta(s)": [1.86]}, "own_bonds_Å": {"C1–H3": 1.09}, "bader_charge_e": -2.09, "bader_charges_e": {"C1": -1.72, "H2": -0.4, "H3": 0.03}, "work_function_eV": {"clean": 4.01, "with_it": 4.0}, "d_band_centre_of_the_bonded_atoms_when_clean_eV": 0.47, "largest_move_of_a_slab_atom_Å": 0.21, "wavenumbers_cm-1": "768i 218 271 534 576 661 862 1546 3039", "structure_Å": "C1 0.00 0.00 0.92; H2 0.12 1.78 0.62; H3 0.00 0.38 1.95; Ta(s) 0.00 1.28 -1.17; Al(s) 1.49 -0.93 0.13; Al(s) -1.50 -0.93 0.14"}}, "run_times": ["a search for a fragment's poses with the learned potential PET-MAD (87 atoms): 111 s on 16 vCPUs (Intel Xeon).", "a search for a step's saddles with the learned potential PET-MAD (87 atoms): 366 s on 16 vCPUs (AMD EPYC).", "rev-vdW-DF2 search for a saddle and its ends in our DFT code, with the learned potential PET-MAD choosing the steps (87 atoms): 336 s on 16 vCPUs (AMD EPYC).", "rev-vdW-DF2 relaxation of a slab in our DFT code (84 atoms): 35 s on 16 vCPUs (AMD EPYC).", "rev-vdW-DF2 single point on a slab in our DFT code, with a search for lower electronic states, 3 runs (84 to 87 atoms): 15 to 182 s each on 16 vCPUs (AMD EPYC).", "r²SCAN+rVV10 single point on a slab in our DFT code, with a search for lower electronic states, 2 runs (84 to 87 atoms): 89 to 106 s each on 16 vCPUs (AMD EPYC).", "optB88-vdW single point on a slab in our DFT code, with a search for lower electronic states, 2 runs (84 to 87 atoms): 39 to 43 s each on 16 vCPUs (AMD EPYC).", "RPBE single point on a slab in our DFT code, with a search for lower electronic states, 2 runs (84 to 87 atoms): 25 to 77 s each on 16 vCPUs (AMD EPYC, Intel Xeon).", "searches for saddles and their ends with a learned potential, and not DFT (87 atoms): 15 s on one shared H100.", "rev-vdW-DF2 force constants of an adsorbate by finite differences in our DFT code (87 atoms): 215 s on 16 vCPUs (AMD EPYC)."]}